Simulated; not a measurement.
{"formula": "C30H18F4", "space_group": "P-1", "property": "spin–orbit splittings at the band edges", "method": {"name": "r²SCAN with spin–orbit coupling", "program": "dft", "known_error": "In our tests on 11 semiconductors with no atom heavier than tellurium, r²SCAN's split-off energies were typically 5% under the measured ones (in Carrier and Wei, arXiv:cond-mat/0403409), while its gaps are usually too narrow, and its spin splittings have had only one test against measurement (Sakano et al., arXiv:1205.3005)."}, "notes": ["The bands, and so the gap, were made self-consistent with spin–orbit coupling, with no atom moved.", "The crystal has an inversion, which with time reversal keeps every level twofold, so no band's spins are split.", "Coordinates of k are in the reciprocal axes of the conventional cell."], "caution": "The crystal's structure or ground state is in some doubt; see the notes after the results.", "values": {"r²SCAN_gap_without_the_coupling_eV": 1.55, "r²SCAN_gap_with_the_coupling_eV": 1.55, "valence_top_at": "zone-boundary point k = (0, 0, 0.5)", "conduction_bottom_at": "zone-boundary point k = (0.5, 0, 0)", "valence_spin_splitting_meV": 0, "valence_spin_splitting_coefficient_α_eV_Å": 0, "conduction_spin_splitting_meV": 0, "conduction_spin_splitting_coefficient_α_eV_Å": 0}, "structure": {"cell": {"a": 3.8, "b": 9.592, "c": 13.741, "alpha": 79.03, "beta": 87.42, "gamma": 86.07}, "sites": [["C", "2i", -0.0007, 0.1502, 0.4837], ["C", "2i", 0.0126, 0.301, 0.4652], ["C", "2i", 0.1475, 0.9236, 0.4263], ["C", "2i", 0.1515, 0.0739, 0.4098], ["C", "2i", 0.1624, 0.3732, 0.3797], ["C", "2i", 0.2292, 0.8749, 0.2553], ["C", "2i", 0.2898, 0.861, 0.0801], ["C", "2i", 0.294, 0.8422, 0.3526], ["C", "2i", 0.3169, 0.3923, 0.8828], ["C", "2i", 0.3201, 0.1533, 0.3245], ["C", "2i", 0.3231, 0.2981, 0.309], ["C", "2i", 0.3687, 0.7996, 0.1781], ["C", "2i", 0.3921, 0.3351, 0.9807], ["C", "2i", 0.4081, 0.7926, 0.0041], ["C", "2i", 0.4294, 0.3302, 0.8035], ["H", "2i", 0.0523, 0.9669, 0.229], ["H", "2i", 0.0995, 0.6402, 0.4798], ["H", "2i", 0.133, 0.9606, 0.0649], ["H", "2i", 0.1653, 0.4883, 0.367], ["H", "2i", 0.2973, 0.3865, 0.0411], ["H", "2i", 0.3575, 0.3823, 0.7295], ["H", "2i", 0.4565, 0.0973, 0.2714], ["H", "2i", 0.4581, 0.3543, 0.2438], ["H", "2i", 0.4627, 0.748, 0.3804], ["F", "2i", 0.122, 0.5171, 0.8649], ["F", "2i", 0.3232, 0.8518, 0.9102]], "relaxed_in": "r²SCAN+rVV10", "starting_structure": "a measured one from the Crystallography Open Database"}, "ground_state": {"method": "r²SCAN+rVV10", "program": "dft", "energy_above_hull_meV_per_atom": 221, "magnetic_order": "none"}, "notes_on_the_results": {"notes": ["Without the coupling, neither edge is a threefold level that lies clear of the other bands, so no split-off energy is given.", "The remaining notes are on the crystal's structure and ground state.", "Its volume ends 7% smaller than in the measured structure from which it began. The calculation leaves out thermal and zero-point expansion.", "In our tests on crystals of molecules, so narrow a gap in r²SCAN+rVV10 was typically 25 to 40% narrower than HSE06's, which may itself be too narrow."]}, "run_times": {"this_property": ["r²SCAN single point, 2 runs (52 atoms): 8 s (20 k-points) and 22 s (96 k-points) on 16 vCPUs (AMD EPYC).", "r²SCAN single point with band energies, 2 runs (52 atoms, 20 k-points): 12 s (bands at 59 k-points) and 20 s (bands at 112 k-points) on 16 vCPUs (AMD EPYC).", "r²SCAN+SOC single point with band energies (52 atoms, 20 k-points, with a search for the band edges over many further k-points): 23 s on 16 vCPUs (AMD EPYC).", "Together these used 23 vCPU-minutes."]}}